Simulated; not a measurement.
{"formula": "NaSr3IrO6", "space_group": "R-3c", "property": "Mössbauer parameters", "of": {"nucleus": "193Ir"}, "method": {"name": "r²SCAN", "program": "dft", "known_error": "These runs use the DFT code's usual PAW data, as the ground state did."}, "notes": ["The hyperfine field rests on the calculated magnetic order, leaves out its orbital and dipolar parts, which can be as large, and isn't given as a value. It has hardly been tested at this nucleus, and may be several times off.", "Spin–orbit coupling is left out, which can move the gradients at and beside Ir. In our tests it moved some heavy elements' by next to nothing, and Bi's in Bi₂Se₃ by over half.", "The gradients are those of the magnetic state, whose order, uneven filling of the orbitals or slight distortion can give a site a gradient or an asymmetry that the structure's symmetry forbids.", "The gradient at Ir depends on how its open d shell is filled, which spin–orbit coupling, left out here, can change. In our tests on four salts of Fe with nearly degenerate d orbitals, the splittings were mostly 1.6 to 3 times too large.", "The remaining notes are on the crystal's structure and ground state.", "The magnetic orders were compared without spin–orbit coupling, which is strong on Ir, and can change which is lowest.", "r²SCAN can choose the wrong magnetic order, or give one to a crystal that really has none."], "caution": "The crystal's structure or ground state is in some doubt; see the notes after the results.", "structure": {"cell": {"a": 9.638, "c": 11.53}, "sites": [["Na", "6a", 0, 0, 0.25], ["Sr", "18e", 0.3581, 0, 0.25], ["Ir", "6b", 0, 0, 0], ["O", "36f", 0.0228, 0.1783, 0.3998]], "relaxed_in": "r²SCAN", "starting_structure": "a measured one from the Crystallography Open Database"}, "values": {"sites": {"Ir": {"isomer_shift_mm_per_s": 0.04, "quadrupole_splitting_mm_per_s": 3.64, "Vzz_1e21_V_per_m2": 23.6, "asymmetry": 0.13, "Vzz_axis": "at 13° to its shortest bond (to O)", "contact_hyperfine_field_T": null}}}, "ground_state": {"method": "r²SCAN", "program": "dft", "energy_above_hull_meV_per_atom": 0, "magnetic_order": "antiferromagnetic", "kind_of_order_is_decided_in_this_method": false}, "notes_on_the_results": {"notes": ["The parameters are for atoms at rest. Velocities are for the γ ray of 73 keV. The splitting has the sign of eQVzz, for the ground level's tabulated quadrupole moment Q of +751 mb (Stone, IAEA, INDC(NDS)-0833, 2021).", "At Ir the calculation gives a contact hyperfine field of size 60.0 T.", "By Löwdin's projections in the DFT code, Ir's d orbitals hold 6.81 electrons, and dxy + dx²−y² − (dxz + dyz)/2 − dz² is +0.46, with z along the axis of Vzz. These counts move charge from anions to cations, so they compare only between sites with like neighbours, and to about 0.03 electron. A positive imbalance makes Vzz more positive, but uneven p orbitals, which aren't counted, often outweigh it.", "The isomer shift is against Ir metal, from the density at the nucleus by a straight line that is fitted to the measured shifts of 7 sites. So few sites make the known error itself unsure, and five of them are complex ions, which we calculated in salts of our own choice.", "The remaining notes are on the crystal's structure and ground state.", "In its magnetic order, a distortion strains the crystal by up to 1.0% and shifts atoms by up to 0.05 Å, which is averaged out in the structure that is given.", "The ground state's band edges weren't searched for again with spin–orbit coupling, so its gap with that may be too wide.", "Without a U, the gap in r²SCAN of a compound with moments on an open d shell can be several times too narrow.", "By the formula's charges, its Ir has four 5d electrons, and in an octahedron spin–orbit coupling usually leaves such an ion with no moment (J = 0). So the real crystal may well have no moments on Ir, and no order of them. In our tests K₂OsBr₆ and Ba₂YIrO₆ kept their moments even with the coupling, though both are really non-magnetic (Warzanowski et al., doi:10.1103/PhysRevB.108.125120, 2023; and Hammerath et al., arXiv:1707.06027, 2017)."]}, "run_times": {"this_property": ["r²SCAN single point with electric field gradients (88 atoms, 32 k-points, spin-polarised): 86 s on 16 vCPUs (Intel Xeon).", "r²SCAN single point (88 atoms, 32 k-points, spin-polarised): 5.1 min on 16 vCPUs (AMD EPYC).", "Together these used 1.7 vCPU-hours."]}}